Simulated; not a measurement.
{"formula": "Ca2PbSnTe4", "space_group": "P4/mmm", "property": "effective masses", "method": {"name": "r²SCAN+rVV10 without spin–orbit coupling or phonons, as the bare bands' conductivity masses, averaged over each edge's carriers at 300 K", "program": "The DFT code and BoltzTraP2 26.3.1", "known_error": "In our tests on two lead chalcogenides, of whose gaps spin–orbit coupling takes much, masses without it were about four times the measured ones or more."}, "notes": ["A carrier's mass is the harmonic mean over directions.", "The distance to the next band is the least at one k-point, among the states within 0.1 eV of the edge.", "The remaining notes are on the crystal's structure and ground state.", "The ground state's two gaps alone don't show whether spin–orbit coupling has inverted the bands.", "Without spin–orbit coupling, the gap in r²SCAN+rVV10 of a compound of Pb, Bi or Po can be far wider than the real one, as it is in PbTe and Bi₂Te₃.", "With spin–orbit coupling a gap in r²SCAN+rVV10 is usually too narrow, unless the bands are inverted, so it needn't be nearer the real one than the gap without."], "caution": "Some of these results are doubtful; see the notes after them.", "structure": {"cell": {"a": 4.518, "c": 12.788}, "sites": [["Ca", "2g", 0, 0, 0.2504], ["Pb", "1c", 0.5, 0.5, 0], ["Sn", "1d", 0.5, 0.5, 0.5], ["Te", "1a", 0, 0, 0], ["Te", "1b", 0, 0, 0.5], ["Te", "2h", 0.5, 0.5, 0.2529]], "relaxed_in": "r²SCAN+rVV10", "starting_structure": "a calculated one, made by putting other elements into a structure from the Materials Project or the Crystallography Open Database and relaxing it with the learned potential PET-OMat"}, "values": {"electron_mass_mₑ": 0.17, "electron_masses_by_direction_mₑ": {"in the ab plane": 0.13, "along c": 0.6}, "electron_density_of_states_mass_mₑ": 0.36, "effective_density_of_conduction_states_at_300_K_per_cm3": 5.5e+18, "conduction_bottom_at": "X", "distance_to_the_next_conduction_band_eV": 0.04, "hole_mass_mₑ": 0.097, "hole_masses_by_direction_mₑ": {"in the ab plane": 0.082, "along c": 0.15}, "hole_density_of_states_mass_mₑ": 0.15, "effective_density_of_valence_states_at_300_K_per_cm3": 1.5e+18, "valence_top_at": "X", "distance_to_the_next_valence_band_eV": 0.58}, "ground_state": {"method": "r²SCAN+rVV10", "program": "dft", "energy_above_hull_meV_per_atom": 9, "magnetic_order": "none"}, "notes_on_the_results": {"notes": ["Spin–orbit coupling, which is left out, takes much of HSE06's gap, so the real masses may be far from these, and even several times lighter.", "With spin–orbit coupling HSE06 leaves little or no gap, so the real crystal may be a semimetal without these band edges."]}, "run_times": {"this_property": ["r²SCAN+rVV10 single point with band energies (8 atoms, 100 k-points, bands at 30 k-points): 34 s on 4 vCPUs (Intel Xeon).", "r²SCAN+rVV10 single point with band energies, 5 runs (8 atoms, 100 k-points): from 10 s (bands at 252 k-points) to 28 s (bands at 320 k-points) on 16 vCPUs, summing to 73 s.", "BoltzTraP2, band interpolation and Boltzmann transport (8 atoms, 5 bands, 632 irreducible k-points): 11 s on 4 vCPUs (Intel Xeon).", "Together these used 22 vCPU-minutes."]}}